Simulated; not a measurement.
{"formula": "LaC2", "space_group": "I4/mmm", "property": "phonon-limited electrical resistivity", "method": {"name": "Harmonic phonons and their coupling to the electrons by linear response in r²SCAN, without spin–orbit coupling, and then the Boltzmann equation, whose result our own script scales to the converged plasma energy", "program": "dft", "known_error": "In our tests it gave 0.35 to 1.6 times the measured resistivities of 37 compounds, and typically 0.85 times."}, "notes": ["The mesh of phonons stands for a supercell 17 Å wide. The electrons' smearing of 0.4 eV, with which the phonons were calculated, can hide a weak charge-density wave. For the sums over the Fermi surface, the phonons and their coupling were interpolated onto a much denser mesh.", "The resistivity that is given without an axis is the inverse of the conductivity's mean over directions, the mean free path is a mean too, and the plasma energy a root mean square.", "In our tests on 20 superconductors, λ in r²SCAN was typically 1.5 times the value inferred from experiment."], "structure": {"cell": {"a": 3.954, "c": 6.577}, "sites": [["La", "2a", 0, 0, 0], ["C", "4e", 0, 0, 0.4021]], "relaxed_in": "r²SCAN", "starting_structure": "a measured one from the Crystallography Open Database"}, "values": {"resistivity_300K_microohm_cm": 16, "resistivity_by_axis_300K_microohm_cm": {"a": 20, "c": 12}, "resistivity_rise_300K_percent_per_K": 0.39, "resistivity_77K_microohm_cm": 2.3, "resistivity_of_8nm_wire_along_best_of_three_axes_300K_microohm_cm": 21, "current_weighted_mean_free_path_300K_nm": 8.4, "drude_lifetime_300K_fs": 9.2, "electronic_thermal_conductivity_by_wiedemann_franz_300K_W_per_m_K": 45, "plasma_energy_eV": 5.7, "plasma_energy_by_axis_eV": {"a": 5.2, "c": 6.6}, "root_mean_square_fermi_speed_1e6_m_per_s": 0.81, "states_of_both_spins_at_fermi_level_per_eV_per_atom": 0.33, "electron_phonon_coupling_lambda": 0.48, "transport_electron_phonon_coupling": 0.51, "phonon_energy_below_which_half_of_the_transport_coupling_lies_meV": 14, "phonon_energy_below_which_half_of_the_resistivity_at_77K_lies_meV": 12}, "ground_state": {"method": "r²SCAN", "program": "dft", "energy_above_hull_meV_per_atom": 0, "magnetic_order": "none"}, "notes_on_the_results": {"notes": ["In μΩ cm, the resistivity is 1207 times the transport coupling, λ_tr, over the square of the plasma energy in eV, times 0.89 for how fully 300 K excites the phonons, and times 0.99 for the rest: the current favours the states that scatter least, and the bands change within kT of the Fermi level. The rise with temperature and the value at 77 K are by Ziman's formula, which at 77 K lay 10 to 80% above the full Boltzmann equation in our tests.", "The wire is a square one along c, the best of three directions at right angles, whose walls scatter every electron diffusely. Wires in other directions may differ: in our two tests on cubic metals, they gave up to 7% more in NiAl, and about twice as much in ReO₃.", "The mean free path isn't scaled to the converged plasma energy, and its convergence with the mesh for the Fermi surface wasn't checked. With an eighth of the points on the mesh for the Fermi surface, the resistivity comes out 1% lower, and the wire's differs by 4%. The full mesh's density of states is within 3% of the converged one. There were 2 runs, in which the phonons' mesh, the k-points and the Fermi surface's mesh stood for supercells of the following widths. At 12, 36 and 95 Å, some phonons came out imaginary between the calculated wavevectors, and λ was 0.48. The run at 17, 34 and 137 Å gave this result. Since another run had very soft or imaginary phonons, the crystal may be nearly unstable, and the result is rougher than usual. The phonons were calculated directly at none of the wavevectors that would double the primitive cell, so an instability there could be missed."]}, "run_times": {"this_property": ["r²SCAN single point (3 atoms, 200 k-points): 4 s on 4 vCPUs (AMD EPYC).", "r²SCAN relaxation (3 atoms, 800 k-points, 5 steps): 8 s on 4 vCPUs (AMD EPYC).", "r²SCAN relaxation (3 atoms, 4,000 k-points, 3 steps): 10 s on 16 vCPUs (AMD EPYC).", "r²SCAN DFPT electron–phonon coupling with its ground state, Boltzmann resistivity and Eliashberg equations, 2 runs (3 atoms): 13 min (9×9×9 k-mesh, 3×3×3 q-mesh, 24×24×24 fine k- and q-mesh) and 62 min (600 k-points, 75-point q-mesh, 38,400-point fine k- and q-mesh) on 16 vCPUs (AMD EPYC).", "Together these used 20 vCPU-hours."]}}